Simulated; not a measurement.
{"formula": "BaAg2GeSe2S2", "space_group": "C2", "property": "lattice thermal conductivity", "of": {"temperature_K": 600}, "method": {"name": "the phonons' Boltzmann equation with three-phonon, four-phonon and isotope scattering, and wave-like tunnelling between branches, on forces from r²SCAN+rVV10", "program": "The DFT code, phono3py 4.13 and FourPhonon 1.3, with our own scripts for the force constants", "known_error": "In our tests near 300 K, some in PBEsol, crystals that were too anharmonic for this method or had imaginary modes came out at 0.3 to 4 times the measured value."}, "notes": ["Se and S are ordered here on sites with like surroundings, over which a real sample may mix them at random. The conductivity is the ordered model's. Scattering by disorder is left out, so the disordered alloy's may be several times lower, above all where it mixes unlike masses.", "Wavevectors q are in the reciprocal axes of the conventional cell.", "The remaining notes are on the crystal's structure and ground state.", "r²SCAN+rVV10 puts Cu's and Ag's filled d levels too high, so such a compound's gap is typically 0.6 to 1.1 eV too narrow, and can close."], "caution": "Some of these results are doubtful; see the notes after them.", "values": {"conductivity_W_per_m_K": null}, "structure": {"cell": {"a": 10.664, "b": 6.895, "c": 7.103, "beta": 130.57}, "sites": [["Ag", "4c", 0.1914, 0, 0.6772], ["Ba", "2a", 0, 0.9782, 0], ["Ge", "2b", 0, 0.5046, 0.5], ["Se", "4c", 0.1553, 0.3035, 0.8532], ["S", "4c", 0.1634, 0.6864, 0.4805]], "relaxed_in": "r²SCAN+rVV10", "starting_structure": "a calculated one from the Open Quantum Materials Database"}, "ground_state": {"method": "r²SCAN+rVV10", "program": "dft", "energy_above_hull_meV_per_atom": 4, "magnetic_order": "none"}, "notes_on_the_results": {"notes": ["The conductivity isn't settled, since at 600 K the calculated widths of its phonons are on average 22.2% of their frequencies, counting none as over 100%, and we trust this perturbation theory only up to 8%. Without four-phonon scattering, whose calculated rates are unsure once they are so high, the mean width would be 7.2%. The fitted force constants give no imaginary phonon.", "The solution itself came to 0.37 W/(m K), as a mean over directions. That and the figures below may be far off, and count as no values. In our tests, crystals that were too anharmonic mostly came out at 0.4 to 0.9 times their measured conductivities, but CuI at 4 times. The force constants were fitted to the forces in 178 randomly displaced supercells, with Born charges found by perturbation theory with r²SCAN.", "By direction, the solution came to 0.35 W/(m K) along a, 0.48 along b and 0.31 along c, and its principal values are 0.29, 0.35 and 0.48. The lowest lies 7° from the normal to a and b.", "The heat capacity is 1.65 MJ/(m³ K). In displacements as large as classical thermal motion's, the cubic forces are 30% of the harmonic ones. The strongest bonds set that figure, which says little of a loosely held atom. Over all the modes, most of which carry little heat, the phonons' widths are on average 22.2% of their frequencies, and would be 7.2% without four-phonon scattering. Four-phonon collisions make 36% of the scattering of those that carry the heat.", "Half of the heat is carried by phonons below 25 cm⁻¹, and nine tenths below 120, in a spectrum that reaches 397 and whose widest gap runs from 293 to 369. Half is carried by free paths of over 4.9 nm, in modes that hold 0.56% of the heat capacity. Half is carried by phonons that are faster than 1.6 km/s, and half by those that live longer than 3.0 ps. These medians follow whichever modes still carry the heat, so more scattering can raise them.", "By frequency, in steps of 20 cm⁻¹ from zero, the shares of the heat are 36, 32, 4, 10, 5, 4, 3, 2 and 1%, with 4% above 180. By branch, counted from the lowest at each wavevector, the first 6 carry 25, 27, 16, 0, 1 and 3%, and the other 18 together 28%.", "These are the 8 modes with the largest shares of the heat on this mesh of 1,386 wavevectors, each with its number of equivalent wavevectors, its frequency, speed and lifetime, and their joint share: branch 3 at q = (0, 1/11, 0), ×2, 19 cm⁻¹, 4.2 km/s, 9.7 ps, 4.0%; branch 3 at q = (1/7, 1/11, 0), ×4, 25 cm⁻¹, 3.4 km/s, 6.3 ps, 3.9%; branch 2 at q = (1/7, 0, 0), ×2, 11 cm⁻¹, 1.7 km/s, 36 ps, 3.7%; branch 1 at q = (0, 1/11, 0), ×2, 7 cm⁻¹, 1.7 km/s, 39 ps, 2.6%; branch 3 at q = (1/7, 0, 0), ×2, 18 cm⁻¹, 2.8 km/s, 7.8 ps, 2.1%; branch 2 at q = (1/7, 1/11, −1/9), ×4, 13 cm⁻¹, 1.8 km/s, 12 ps, 1.9%; branch 1 at q = (1/7, 0, 0), ×2, 10 cm⁻¹, 1.8 km/s, 15 ps, 1.7%; branch 2 at q = (1/7, 1/11, 0), ×4, 15 cm⁻¹, 1.9 km/s, 8.7 ps, 1.6%. The modes nearest Γ also stand for the longer waves that the mesh misses, so their shares, and those of the lowest frequencies, depend on the mesh. The four-phonon rates are sampled at random, so the lifetime and share of a mode that is scattered mostly that way can be far off.", "It would be 44% higher without four-phonon scattering, the same with one isotope of each element, and the same by relaxation times. Tunnelling between modes gives 51% of it, or 0.19 W/(m K), which is left out of the shares of the heat above. Our own correction for the longest sound waves, which phono3py's mesh samples poorly, gives 7% of the conductivity. In grains of 100 nm, whose walls scatter every phonon, it is 0.35 W/(m K), or 95% as much. That includes 0.19 W/(m K) of tunnelling, which was calculated again with the walls' scattering added to the modes' widths. Of the heat in those grains, tunnelling aside, half is carried below 26 cm⁻¹ and nine tenths below 127, and the lowest three branches carry 65%. With tunnelling, the conductivity within such a grain is 0.33 W/(m K) along a, 0.45 along b and 0.30 along c. Tunnelling isn't calculated again for the mean values without four-phonon scattering and with one isotope of each element, but is held at 0.19 W/(m K).", "By the fitted force constants, the lowest optical mode at Γ is 41 cm⁻¹, with 42% of its kinetic energy on Ba, 34% on Ag and 18% on Se; and the lowest mode of the waves that double the cell, at q = (0, 0, 1/2), is 32 cm⁻¹, with 86% of its kinetic energy on Ag. Under 40 cm⁻¹ the fit can be off by tens of cm⁻¹, and can hide a weak instability. A mode can be low because its atoms are heavy, so these shares needn't show which atom is held most loosely.", "At 600 K its phonons are strongly damped. Heat then also shifts their frequencies, which is left out, and can change the value by a third or more.", "A separate calculation of its harmonic spectrum, by frozen waves, found no imaginary mode at its own wavevectors."]}, "run_times": {"this_property": ["Drawing of randomly displaced supercells: 1 s on 4 vCPUs (AMD EPYC).", "r²SCAN+rVV10 single point, 138 runs: from 5 s (32 atoms, 2×2×2 k-mesh) to 24 s (40 atoms, 2×2×2 k-mesh) on 16 vCPUs, summing to 25 min.", "r²SCAN+rVV10 single point, 44 runs (24 atoms): from 18 s (9 k-points) to 26 s (12 k-points) on 4 vCPUs, summing to 16 min.", "r²SCAN DFPT permittivity and Born charges with their ground state (8 atoms, 192 k-points, further k-points of its own for the field's response): 54 s on 16 vCPUs (AMD EPYC).", "phono3py and FourPhonon, phonon Boltzmann transport with three-phonon scattering and randomly sampled four-phonon processes, after a fit of force constants to given forces (8 atoms, 1,386 three-phonon q-points): 7.3 min on 16 vCPUs (AMD EPYC).", "Together these used 9.9 vCPU-hours."]}}